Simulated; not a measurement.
{"step": "MoF6* → MoF5* + F*", "covered_by": "Si*, 12 in the cell, or 10.7 a nm²", "face": "Mo(110)", "about": "Part of a network of reactions for the thermal atomic layer deposition of Mo on itself. The slab was cut from the crystal at rev-vdW-DF2's lattice (a = 3.149 Å), and is 6.7 Å thick, with its lowest 50% of atoms held. In rev-vdW-DF2's tests of this slab with Cl, CO and an adatom, a finer k-mesh than the energies' moved an energy of adsorption by up to 0.03 eV (1.5%), a wider cell (where the site was the same) by 0.02 eV (0.8%), and more held layers by 0.02 eV (0.9%), where the percentages are of those energies' mean size. ", "method": "Plane-wave PAW DFT in our DFT code. rev-vdW-DF2 made the structures and vibrations, from starts that learned potentials proposed, and r²SCAN+rVV10, optB88-vdW and RPBE are single points on those structures. optB88-vdW is close kin to rev-vdW-DF2, so their agreement shows little. RPBE has no dispersion, so it binds large fragments too weakly, to the slab and to each other. A star marks what is adsorbed. Energies are electronic, with no zero-point energy unless they say so. PET-MAD ran with D3 dispersion. The slab is Mo64, with its lowest 32 atoms held, in a cell of 1.12 nm² by 27.5 Å, with a dipole correction. Its k-mesh is 2×2 shifted for structures and 3×3 for energies, which are extrapolated from a Gaussian smearing of 0.2 eV. Each energy had a search for lower electronic states. rev-vdW-DF2's also tested for a magnet, and the other methods have spin only where it found one. In a bond or a structure the slab's atoms are marked (s) and the layer's (l), and z is from the slab's highest atom under the layer alone. Atoms count as bonded within 1.22 times the sum of their covalent radii plus 0.1 Å, and hollows of different stacking aren't told apart. Wavenumbers are with the slab held still, so by the reduced mass the stretch of a bond to one of its atoms is too low, by up to about half where that atom is much the lighter. The layer is held still too, so the stretch of a heavy atom's bond to one of its light atoms can be several times too low. The layer serves as the surface. Its atoms stay near their places in the lowest arrangement found in which all touch the slab, and none of the slab's moves by over about 1.8 Å. Each energy is taken against that layer alone. Whatever the equation names is added to the whole layer. Whether such a layer would form, or last at a process's temperature, isn't tested here. Each reactant and product is at its lowest found, in a cell of its own with the whole layer. But MoF6* was sought by landing the free molecule, so a lower form may lie behind a barrier. A path may pass through such a form, and the values still count from the given one.", "the_layer_alone_in_rev-vdW-DF2": {"copies_by_their_bonds": {"Si to 4 Mo": 8, "Si to 3 Mo": 4}, "contacts_of_bonding_length_between_copies": {"Si–Si": 12}}, "search": "The learned potential PET-MAD began 18 scans and 40 guesses with the bonds half made, and refined the lowest. DFT tried 2 of its lowest paths, and a lower one may exist. Moves between sites are taken to be faster than the step.", "known_errors": ["Against 15 barriers of small molecules on Ru, Rh, Ir and NiAl, derived from measurements (three are those of functionals that match molecular beams, one of them RPBE), the mean absolute error was 0.41 eV (46% of the mean size) in rev-vdW-DF2, 0.50 (55%) in r²SCAN+rVV10, 0.35 (39%) in optB88-vdW and 0.16 (18%) in RPBE. On average rev-vdW-DF2 put the 7 from the gas 0.56 eV (77%) too low, the 5 splittings on the surface 0.29 eV (31%) too low and the 3 recombinations 0.28 eV (22%) too high. In rev-vdW-DF2, 29 differences between them of over 0.2 eV (0.87 on average) were 58% off, and 86% had the right sign. So rev-vdW-DF2 missed our pass mark (0.2 eV and 25%, with differences under 50% off and 85% right in sign). RPBE met it. Trends between faces are barely tested. No measured case had a halogen, a precursor or a large ligand, or was on Mo or a silicide.", "In all 26 whole reactions that were checked against tabulated enthalpies (of metal halides, carbonyls and RuO₄), all four methods put the way from the gaseous precursor to the film too far uphill, by a mean 1.6 to 1.9 eV a molecule (47% to 57% of the mean size). Their spread doesn't show this error, and how it's shared among the steps is unknown.", "That check is of clean faces. Among spectators only two values were checked, water's binding among O on Ru and CO's barrier to burning among O on Rh (with 0.44 of a layer, against the measured 0.5), and the mean absolute error was 0.18 eV (20% of the mean size) in rev-vdW-DF2, 0.33 (37%) in r²SCAN+rVV10, 0.18 (21%) in optB88-vdW and 0.27 (30%) in RPBE. These are too few for a pass.", "A lower arrangement may exist. A fragment that is no step's reactant has seldom had such a start.", "Of 161 random states and tops on covered faces, a search twice as long from another seed found one lower by over 0.1 eV for 29 (18%), by 1.12 eV at most, and only a higher one for 25. It found one for 1 of the 2 that had none.", "In 14 random cases with no spin in the narrower cells, VASP's r²SCAN+rVV10 gave the saddles' heights over their two ends within 0.008 eV of this program's on average (1.0% of their mean size), and 0.04 eV at worst."], "outcome": "On the lowest proposed path DFT couldn't converge this step's saddle, so the barrier is only an estimate, which may be too high or too low. The top is no stationary point: DFT relaxed it with its reacting coordinates held where PET-MAD's path was highest, and with springs on any other bond within the adsorbate that was about to part. ", "top_above_the_reactants_eV": {"clean": {"r²SCAN+rVV10": 0.56, "optB88-vdW": 0.61, "RPBE": 0.3}}, "top_above_the_free_molecule_eV": {"clean": {"r²SCAN+rVV10": -2.82, "optB88-vdW": -2.2, "RPBE": -1.16}}, "in_rev-vdW-DF2": {"apart": {"MoF6*": "F to 1 Si (×2)", "MoF5*": "Mo to 1 Si; F to 1 Si (×2)"}, "at_the_top": {"bonds_to_the_slab_Å": {"F2–Si(l)": [1.68], "F3–Si(l)": [1.63]}, "own_bonds_Å": {"Mo1–F2": 2.27, "Mo1–F4": 1.88, "Mo1–F5": 1.86, "Mo1–F6": 1.85, "Mo1–F7": 1.85}, "bader_charge_e": -1.66, "bader_charges_e": {"Mo1": 2.42, "F2": -0.87, "F3": -0.87, "F4": -0.58, "F5": -0.62, "F6": -0.57, "F7": -0.58}, "work_function_eV": {"the_layer_alone": 5.19, "with_it": 5.73}, "moment_of_the_cell_μB": 1.82, "wavenumbers_cm-1": "12 21 52 57 77 93 122 134 144 152 160 169 184 197 228 503 599 614 651 668 681", "structure_Å": "Mo1 0.00 0.00 5.17; F2 1.42 -0.16 3.40; F3 -0.38 -2.60 3.39; F4 -1.17 0.19 6.62; F5 -1.36 -0.04 3.89; F6 0.94 -1.47 5.77; F7 0.83 1.64 5.40; Si(l) 1.38 -0.06 1.72; Si(l) -0.51 -2.67 1.77"}}, "notes": ["MoF6* is taken as it lands from the gas, with no full bond from its Mo to the slab. A form with one may be much lower, and may be the one in which it lands on another face.", "On the clean face, the saddle's mode hardly changes the reacting Mo–F distance, so it's mainly another motion, such as a turn, a slide or an approach to the slab.", "Past the top further bonds part, to give MoF4* + 2 F*, so the path doesn't end at the equation's products.", "Where a top lies below the reactants or the products, the barrier is only the rise to the higher of those."], "doubts": ["Some of these results are doubtful; see the notes after them."], "notes_on_the_results": {"doubts": ["MoF6* moves an atom of the slab or the layer by 1.03 Å, so it doesn't simply lie on the face as that was cut.", "In MoF5* one Mo–F bond is 2.55 Å, against another's 1.86, so that ligand has nearly left.", "In MoF5* one Mo–F bond is 2.49 Å, against another's 1.86, so that ligand has nearly left.", "In rev-vdW-DF2 4 of 5 starts of MoF5* on the clean face didn't stay as they were. The lowest of those became MoF4* + F*, 0.76 eV below the given state, which may be short-lived.", "On PET-MAD 55 of 64 starts of MoF5* on the clean face broke up, so it may split as it lands. Its state is only the lowest that stayed whole.", "The top moves an atom of the slab or the layer by 1.05 Å, so it doesn't simply lie on the face as that was cut."]}, "run_times": ["a search for a fragment's layers with the learned potential PET-MAD (89 atoms): 1,412 s on 16 vCPUs (AMD EPYC).", "anneals by molecular dynamics, and relaxations with a learned potential, and not DFT (76 atoms): 113 s on one shared H100.", "relaxations with a learned potential, and not DFT (76 atoms): 1 s on one shared H100.", "rev-vdW-DF2 relaxation of a slab in our DFT code, 5 runs (76 atoms): 47 to 130 s each on 16 vCPUs (AMD EPYC).", "rev-vdW-DF2 single point on a slab in our DFT code, with a search for lower electronic states, 4 runs (76 to 83 atoms): 39 to 813 s each on 16 vCPUs (AMD EPYC).", "a search for a fragment's poses with the learned potential PET-MAD (83 atoms): 603 s on 16 vCPUs (AMD EPYC).", "a search for a step's saddles with the learned potential PET-MAD (83 atoms): 1,200 s on 16 vCPUs (AMD EPYC).", "rev-vdW-DF2 search for a saddle and its ends in our DFT code, with the learned potential PET-MAD choosing the steps (83 atoms): 11,765 s on 16 vCPUs (Intel Xeon).", "r²SCAN+rVV10 single point on a slab in our DFT code, with a search for lower electronic states, 2 runs (76 to 83 atoms): 149 to 995 s each on 16 vCPUs (AMD EPYC, Intel Xeon).", "optB88-vdW single point on a slab in our DFT code, with a search for lower electronic states, 2 runs (76 to 83 atoms): 47 to 546 s each on 16 vCPUs (AMD EPYC).", "RPBE single point on a slab in our DFT code, with a search for lower electronic states, 2 runs (76 to 83 atoms): 33 to 388 s each on 16 vCPUs (AMD EPYC).", "rev-vdW-DF2 force constants of an adsorbate by finite differences in our DFT code, 2 runs (83 atoms): 1,212 to 1,354 s each on 16 vCPUs (Intel Xeon)."]}